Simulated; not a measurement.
{"fragment": "CCHCH2CCCHCHC", "formula": "C8H5", "face": "Rh(211)", "about": "Part of a network of reactions for the thermal atomic layer deposition of Rh on itself. The slab was cut from the crystal at rev-vdW-DF2's lattice (a = 3.811 Å), and is 8.4 Å thick, with its lowest 50% of atoms held. It has (111) terraces three atoms wide, between (100) steps. In rev-vdW-DF2's tests of this slab with Cl, CO and an adatom, a finer k-mesh than the energies' moved an energy of adsorption by up to 0.02 eV (1.3%), a wider cell (where the site was the same) by 0.006 eV (0.4%), and more held layers by 0.03 eV (1.7%), where the percentages are of those energies' mean size. The clean slab has no moment in rev-vdW-DF2, but r²SCAN+rVV10 has a magnetic state that is 2 meV an atom lower, which isn't used.", "method": "Plane-wave PAW DFT. rev-vdW-DF2 made the structures and vibrations, from starts that learned potentials proposed, and r²SCAN+rVV10, optB88-vdW and RPBE are single points on those structures. optB88-vdW is close kin to rev-vdW-DF2, so their agreement shows little, and RPBE has no dispersion, so it binds large fragments too weakly. A star marks what is adsorbed. Each fragment is alone in its cell on a clean face, where a film that grows is crowded and rough. Energies are electronic, with no zero-point energy unless they say so. The slab is Rh72, with its lowest 36 atoms held, in a cell of 1.07 nm² by 25 Å, with a dipole correction. Its k-mesh is 2×2 shifted for structures and 3×3 for energies, which are extrapolated from a Gaussian smearing of 0.2 eV. Each energy had a search for lower electronic states. rev-vdW-DF2's also tested for a magnet, and the other methods have spin only where it found one. Free molecules and solids were relaxed in rev-vdW-DF2 too, in cells and meshes of their own, and each method has one cutoff for them and the slab. Atoms count as bonded within 1.22 times the sum of their covalent radii plus 0.1 Å, and hollows of different stacking aren't told apart. Wavenumbers are with the slab held still, so by the reduced mass the stretch of a bond to one of its atoms is too low, by up to about half where that atom is much the lighter.", "search": "The learned potential PET-MAD relaxed 112 starts, which were made by docking it at random sites. It then tried 96 changes to the lowest. Another learned potential relaxed 144 more starts. DFT relaxed 5 of the proposed structures.", "known_errors": ["Against 9 binding energies of H, O and small molecules on Ru, Rh and Ir, derived from measurements, the mean absolute error was 0.33 eV (29% of the mean size) in rev-vdW-DF2, 0.49 (43%) in r²SCAN+rVV10, 0.33 (29%) in optB88-vdW and 0.29 (25%) in RPBE. In rev-vdW-DF2, all of them were too strong. RPBE's error is mostly that of NH₃ and two alkanes, which it binds too weakly or not at all. In rev-vdW-DF2, 7 differences between them of over 0.2 eV (0.61 on average) were 25% off, and 100% had the right sign. So rev-vdW-DF2 missed our pass mark (0.2 eV and 25%, with differences under 50% off and 85% right in sign). Trends between faces are barely tested. No measured case had a halogen, a precursor or a large ligand, or was on Mo or a compound.", "A random 75 early fragments were searched again, about three times as hard and from another seed. In rev-vdW-DF2 that found a state over 0.1 eV lower (3% of a mean formation energy) in 6 of them, by at most 0.8 eV. The larger ones among them had had about 50 to 65 starts on PET-MAD, where later ones have 112."], "first_starts_that_became_something_else_on_PET-MAD": {"cyclo[C(CHCHC)CCH2CHC]*": 2, "cyclo[CCH(CCCH2CHC)CH]*": 2, "cyclo[C(CCHCHC)CCHCH2]*": 1, "CHCCH2CCCHCHC*": 1, "others": 4}, "formation_energy_eV": {"reaction": "8 CH4(g) → CCHCH2CCCHCHC* + 13.5 H2(g)", "rev-vdW-DF2": 7.22, "r²SCAN+rVV10": 7.98, "optB88-vdW": 7.53, "RPBE": 10.42, "range": "3.20 eV, 39% of their mean size (0.76 eV without RPBE)", "signs": "agree"}, "in_rev-vdW-DF2": {"bonded": "C to 3 Rh (×2); C to 1 Rh (×3); C to 2 Rh (×2)", "bonds_to_the_slab_Å": {"C1–Rh(s)": [1.96, 2.0, 2.04], "C2–Rh(s)": [2.44], "C4–Rh(s)": [2.18], "C6–Rh(s)": [2.1, 2.18], "C7–Rh(s)": [2.04, 2.05], "C11–Rh(s)": [2.3], "C13–Rh(s)": [1.99, 2.0, 2.05]}, "own_bonds_Å": {"C1–C2": 1.45, "C2–C4": 1.45, "C4–C6": 1.44, "C6–C7": 1.43, "C7–C8": 1.52, "C8–C11": 1.55, "C11–C13": 1.46}, "bader_charge_e": -0.99, "bader_charges_e": {"C1": -0.3, "C2": -0.08, "C4": -0.06, "C6": -0.2, "C7": -0.18, "C8": 0.06, "C11": -0.09, "C13": -0.34}, "work_function_eV": {"clean": 5.15, "with_it": 4.43}, "d_band_centre_of_the_bonded_atoms_when_clean_eV": -1.77, "largest_move_of_a_slab_atom_Å": 0.22, "wavenumbers_cm-1": "180 219 238 296 309 323 362 380 410 429 438 484 489 506 573 615 682 741 779 837 848 876 917 999 1056 1078 1097 1131 1176 1237 1268 1285 1366 1380 2852 2918 2946 3018 3037", "poses_and_their_eV_above_it_on_the_structures_mesh": [["C to 3 Rh (×2); C to 1 Rh (×3); C to 2 Rh (×2)", 0.0], ["C to 3 Rh (×2); C to 1 Rh (×3); C to 2 Rh (×2)", 0.02], ["C to 3 Rh; C to 1 Rh (×3); C to 2 Rh (×2); C to 4 Rh", 0.06], ["C to 4 Rh; C to 2 Rh (×2); C to 1 Rh; C to 3 Rh", 0.58]], "structure_Å": "C1 0.00 0.00 0.12; C2 -0.58 -0.57 1.31; H3 0.04 -1.02 2.09; C4 -1.87 -0.01 1.64; H5 -2.29 -0.11 2.65; C6 -2.45 0.89 0.67; C7 -3.51 1.85 0.64; C8 -4.08 2.78 1.70; H9 -4.43 2.17 2.55; H10 -3.28 3.44 2.09; C11 -5.25 3.66 1.19; H12 -5.92 4.00 2.00; C13 -4.87 4.69 0.24; Rh(s) 0.71 -1.04 -1.39; Rh(s) -1.42 0.72 -1.16; Rh(s) 1.11 1.53 -0.54; Rh(s) -0.68 -2.69 0.09; Rh(s) -2.89 -1.17 0.11; Rh(s) -3.46 2.39 -1.33; Rh(s) -4.93 0.56 -0.05; Rh(s) -6.84 2.43 0.08; Rh(s) -5.58 4.04 -1.50; Rh(s) -5.27 6.53 -0.55; Rh(s) -3.10 4.95 -0.62"}, "run_times": ["a search for a fragment's poses with the learned potential PET-MAD (85 atoms): 731 s on 16 vCPUs (AMD EPYC).", "relaxations with a learned potential, and not DFT (85 atoms): 32 s on one shared H100.", "rev-vdW-DF2 relaxation of a slab, 6 runs (72 to 85 atoms): 34 to 368 s each on 16 vCPUs (AMD EPYC, Intel Xeon).", "rev-vdW-DF2 single point on a slab, with a search for lower electronic states, 3 runs (72 to 85 atoms): 25 to 364 s each on 16 vCPUs (AMD EPYC).", "r²SCAN+rVV10 single point on a slab, with a search for lower electronic states, 2 runs (72 to 85 atoms): 122 to 426 s each on 16 vCPUs (AMD EPYC, Intel Xeon).", "optB88-vdW single point on a slab, with a search for lower electronic states, 2 runs (72 to 85 atoms): 38 to 85 s each on 16 vCPUs (AMD EPYC).", "RPBE single point on a slab, with a search for lower electronic states, 2 runs (72 to 85 atoms): 29 to 45 s each on 16 vCPUs (AMD EPYC).", "rev-vdW-DF2 force constants of an adsorbate by finite differences in the DFT code, 3 runs (85 atoms): 419 to 1,031 s each on 16 vCPUs (AMD EPYC)."]}